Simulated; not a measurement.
{"formula": "Sb2S3", "space_group": "Pnma", "property": "Pockels effect", "method": {"name": "the symmetry of the structure as r²SCAN+rVV10 relaxed it, within 0.03 Å", "program": "our DFT code", "known_error": "It is exact for that structure, but the relaxation can lose a weak distortion, and can't find one that the starting structure's symmetry forbids."}, "notes": ["The values leave out spin–orbit coupling.", "The remaining notes are on the crystal's structure and ground state.", "The gap in r²SCAN+rVV10 is typically 20 to 30% too narrow, by our tests."], "caution": "The crystal's structure or ground state is in some doubt; see the notes after the results.", "values": {"largest_r_pm_per_V": 0.0, "largest_n3r_pm_per_V": 0.0, "largest_n3r_over_the_permittivity_along_the_field_pm_per_V": 0.0}, "structure": {"cell": {"a": 11.479, "b": 3.842, "c": 11.214}, "sites": [["Sb", "4c", 0.0289, 0.25, 0.1732], ["Sb", "4c", 0.3526, 0.25, 0.965], ["S", "4c", 0.0496, 0.25, 0.6223], ["S", "4c", 0.2046, 0.25, 0.3091], ["S", "4c", 0.376, 0.25, 0.5608]], "relaxed_in": "r²SCAN+rVV10", "starting_structure": "a calculated one from the Materials Project"}, "ground_state": {"method": "r²SCAN+rVV10", "program": "our DFT code", "energy_above_hull_meV_per_atom": 0, "magnetic_order": "none"}, "notes_on_the_results": {"notes": ["It is zero, since the crystal has an inversion centre.", "The remaining notes are on the crystal's structure and ground state.", "The crystal's relaxation began in space group Pmn2_1 with 20 atoms in the primitive cell, and ended within 0.03 Å of the higher symmetry of space group Pnma.", "Only estimates put some other structures of this formula higher, so one may still be lower. They rest partly on a stored DFT result in ABINIT's r²SCAN, shifted by a fit to the scale of our DFT code's r²SCAN+rVV10, and partly on a structure that a learned potential relaxed, and DFT didn't."]}}